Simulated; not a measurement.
{"formula": "FePdPt4", "space_group": "P4/mmm", "property": "relaxed structure and formation energy", "method": {"name": "r²SCAN", "program": "dft", "known_error": "On magnetic metals in our tests, it missed measured formation enthalpies by 0.08 eV per atom and volumes by 2% on average. Its competing phases and elements may have used any of our builds. Put on one zero, their energies agreed within 0.13 meV per atom in nine of ten, but about one magnetic run in fifty ended in another state."}, "notes": ["A learned potential took the relaxation's first steps, and DFT finished it. No distortion of lower symmetry was looked for, except any that an order of spins or orbitals brings, so the crystal may be unstable against one.", "The values with spin–orbit coupling rest on a further run, with no atom moved and the spins started along c. All the others leave it out.", "The hull is built from a list of measured and predicted phases of these elements, in the same method. Most of those were relaxed by a learned potential and then loosely by DFT, which in a few left the potential's cell as it was.", "In our tests the cohesive energies of 22 transition metals missed by 0.4 eV per atom on average, and a compound carries its elements' errors in proportion.", "The states at the Fermi level are averaged over about 0.1 eV.", "A label such as Pt1 counts that element's sites, in the structure's order.", "The formation energy is relative to ferromagnetic bcc Fe, fcc Pd (ferromagnetic in r²SCAN, unlike the real metal; the moments lower that metal by about 10 meV per Pd atom) and fcc Pt.", "Our list of phases has no other structure of this formula, so none was compared.", "r²SCAN puts the magnetic metals Cr, Fe and Co too low in energy beside many of their compounds, so one that has been made can seem unstable, most of all where that element is among its competing phases. In our tests, the formation energies of CoSb, Co₂P, Zr₂Co, HfCo₂, FeGe, FeSi and Cr₃Si lay about 0.1 to 0.2 eV per atom above measured ones, but those of Pt's alloys with Cr or Fe (CrPt₃, FePt, FePt₃ and Fe₃Pt) lay about as far below.", "r²SCAN can give a metal moments that are too large, or that the real one lacks, and can choose the wrong order."], "caution": "Some of these results are doubtful; see the notes after them.", "structure": {"cell": {"a": 2.742, "c": 11.79}, "sites": [["Fe", "1a", 0, 0, 0], ["Pd", "1d", 0.5, 0.5, 0.5], ["Pt", "2g", 0, 0, 0.3302], ["Pt", "2h", 0.5, 0.5, 0.1539]], "relaxed_in": "r²SCAN", "before_relaxation": {"source": "a calculated one from the Alexandria database", "space_group": "P4/mmm", "cell": {"a": 2.758, "c": 11.882}, "sites": [["Fe", "1a", 0, 0, 0], ["Pd", "1d", 0.5, 0.5, 0.5], ["Pt", "2g", 0, 0, 0.3293], ["Pt", "2h", 0.5, 0.5, 0.1531]]}}, "values": {"formation_energy_eV_per_atom": -0.162, "energy_above_hull_meV_per_atom": 64, "cohesive_energy_eV_per_atom": 5.41, "band_gap_eV": 0.0, "states_at_fermi_level_per_eV_per_atom": 1.06, "unenhanced_sommerfeld_coefficient_mJ_per_K2_per_mol_of_atoms": 2.5, "density_g_per_cm3": 17.65, "volume_Å3_per_atom": 14.78, "magnetic_order": "ferromagnetic", "kind_of_order_is_decided_in_this_method": false, "net_moment_μB_per_formula_unit": 4.63, "formation_energy_with_spin_orbit_eV_per_atom": -0.155, "band_gap_with_spin_orbit_eV": 0.0, "states_at_fermi_level_with_spin_orbit_per_eV_per_atom": 1.14, "dimensions_of_bonding": 3, "is_polar": false, "nearest_neighbours_Å": {"Fe–Pt": 2.66, "Pd–Pd": 2.74, "Pt–Pt": 2.74}, "neighbours": {"Fe": "8 Pt at 2.66 Å and 4 Fe at 2.74 Å [cuboctahedron]", "Pd": "4 Pd at 2.74 Å and 8 Pt at 2.79 Å [cuboctahedron]", "Pt1": "8 Pt (4 at 2.74 and 4 at 2.84 Å) and 4 Pd at 2.79 Å [cuboctahedron]", "Pt2": "4 Fe at 2.66 Å and 8 Pt (4 at 2.74 and 4 at 2.84 Å) [cuboctahedron]"}, "lowest_mixture_of_other_formulas": [{"formula": "FePd2Pt5", "space_group": "I4/mmm", "share_of_atoms": 0.667, "formation_energy_eV_per_atom": -0.191, "structure_is_from": "Alexandria"}, {"formula": "FePt3", "space_group": "Pm-3m", "share_of_atoms": 0.333, "formation_energy_eV_per_atom": -0.297, "structure_is_from": "the Materials Project"}], "energy_above_that_mixture_meV_per_atom": 64}, "notes_on_the_results": {"notes": ["The magnetic order is undecided, since the lowest states are too close to rank with confidence."]}, "run_times": {"relaxation_and_ground_state": ["The learned potential PET-OMat, first guess at the structure, which DFT may not use (6 atoms): 9 s on 4 vCPUs (AMD EPYC).", "r²SCAN single point, 14 runs: from 10 s (6 atoms, 324 k-points, light settings) to 80 s (6 atoms, 1,296 k-points, spin-polarised) on 4 vCPUs (Intel Xeon), summing to 7.3 min.", "r²SCAN single point, 5 runs (spin-polarised): from 12 s (12 atoms, 675 k-points) to 36 s (12 atoms, 648 k-points) on 16 vCPUs, summing to 1.9 min.", "r²SCAN relaxation (6 atoms, 400 k-points, spin-polarised, 4 steps): 35 s on 4 vCPUs (Intel Xeon).", "r²SCAN relaxation, 2 runs (spin-polarised): 9 s (12 atoms, 200 k-points, 6 steps) and 16 s (6 atoms, 1,296 k-points, 4 steps) on 16 vCPUs (AMD EPYC).", "r²SCAN single point with band energies (6 atoms, 1,296 k-points, bands at 241 k-points, spin-polarised): 19 s on 16 vCPUs (Intel Xeon).", "r²SCAN single point with density of states (6 atoms, 363 k-points, 2,904-point k-mesh for the density of states, spin-polarised): 7 s on 16 vCPUs (AMD EPYC).", "r²SCAN+SOC single point with density of states (6 atoms, 363 k-points, 2,904-point k-mesh for the density of states): 28 s on 16 vCPUs (AMD EPYC).", "Together these used 84 vCPU-minutes."]}}